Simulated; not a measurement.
{"formula": "VMoAu", "space_group": "C2/m", "property": "relaxed structure and formation energy", "method": {"name": "r²SCAN", "program": "our DFT code", "known_error": "On magnetic metals in our tests, it missed measured formation enthalpies by 0.08 eV per atom and volumes by 2% on average. Its competing phases and elements may have used any of our builds. Put on one zero, their energies agreed within 0.13 meV per atom in nine of ten, but about one magnetic run in fifty ended in another state."}, "notes": ["A learned potential took the relaxation's first steps, and DFT finished it. No distortion of lower symmetry was looked for, except any that an order of spins or orbitals brings, so the crystal may be unstable against one.", "The values with spin–orbit coupling rest on a further run, with no atom moved and the spins started along c. All the others leave it out. In our tests on six compounds, our DFT code and VASP differed by 0.01 eV per atom on average in the coupling's effect on the formation energy.", "The hull is built from a list of measured and predicted phases of these elements, in the same method. Most of those were relaxed by a learned potential and then loosely by DFT, which in a few left the potential's cell as it was.", "In our tests the cohesive energies of 22 transition metals missed by 0.4 eV per atom on average, and a compound carries its elements' errors in proportion.", "The states at the Fermi level are averaged over about 0.1 eV.", "The formation energy is relative to bcc V, bcc Mo and fcc Au.", "Our list of phases has no other structure of this formula, so none was compared.", "A non-collinear magnetic order, of which none was calculated, may be lower."], "caution": "Some of these results are doubtful; see the notes after them.", "values": {"formation_energy_eV_per_atom": -0.04, "energy_above_hull_meV_per_atom": 109, "cohesive_energy_eV_per_atom": 4.61, "band_gap_eV": 0.0, "states_at_fermi_level_per_eV_per_atom": 0.53, "unenhanced_sommerfeld_coefficient_mJ_per_K2_per_mol_of_atoms": 1.24, "density_g_per_cm3": 12.07, "volume_Å3_per_atom": 15.76, "magnetic_order": "antiferromagnetic", "kind_of_order_is_decided_in_this_method": true, "net_moment_μB_per_formula_unit": 0.0, "formation_energy_with_spin_orbit_eV_per_atom": -0.051, "band_gap_with_spin_orbit_eV": 0.0, "states_at_fermi_level_with_spin_orbit_per_eV_per_atom": 0.54, "dimensions_of_bonding": 3, "is_polar": false, "nearest_neighbours_Å": {"V–Mo": 2.64, "Au–Au": 2.74}, "neighbours": {"V": "4 Mo (2 at 2.64 and 2 at 3.06 Å), 6 V (4 at 2.74 and 2 at 3.19 Å) and 3 Au (2 at 2.74 and 1 at 2.92 Å)", "Mo": "4 V (2 at 2.64 and 2 at 3.06 Å) and 10 Mo (6 at 2.73 to 2.74 and 4 at 3.14 to 3.19 Å)", "Au": "9 Au at 2.74 to 3.19 Å and 3 V (2 at 2.74 and 1 at 2.92 Å)"}, "lowest_mixture_of_other_formulas": [{"formula": "VAu2", "space_group": "Immm", "share_of_atoms": 0.5, "formation_energy_eV_per_atom": -0.168, "structure_is_from": "the Materials Project"}, {"formula": "VMo2", "space_group": "I4/mmm", "share_of_atoms": 0.5, "formation_energy_eV_per_atom": -0.131, "structure_is_from": "Alexandria"}], "energy_above_that_mixture_meV_per_atom": 109}, "structure": {"cell": {"a": 4.449, "b": 3.187, "c": 13.39, "beta": 94.81}, "sites": [["V", "4i", 0.189, 0, 0.2592], ["Mo", "4i", 0.2711, 0, 0.5829], ["Au", "4i", 0.2845, 0, 0.906]], "relaxed_in": "r²SCAN", "before_relaxation": {"source": "a calculated one from the Alexandria database", "space_group": "C2/m", "cell": {"a": 4.489, "b": 3.188, "c": 13.356, "beta": 95.56}, "sites": [["V", "4i", 0.181, 0, 0.2617], ["Mo", "4i", 0.2746, 0, 0.5846], ["Au", "4i", 0.2844, 0, 0.9042]]}}, "notes_on_the_results": {"notes": ["Only some starts reach its moments, and DFT often gives such a metal moments that the real one lacks, so this one's may not be real."]}, "run_times": {"relaxation_and_ground_state": ["The learned potential PET-OMat, first guess at the structure, which DFT may not use (6 atoms): 7 s on 4 vCPUs (Intel Xeon).", "Our DFT code, r²SCAN single point, 14 runs (6 atoms): from 9 s (384 k-points, light settings) to 28 s (392 k-points, spin-polarised, light settings) on 4 vCPUs (AMD EPYC), summing to 4.2 min.", "Our DFT code, r²SCAN single point, 16 runs (12 atoms, spin-polarised): from 10 s (196 k-points, light settings) to 32 s (192 k-points, light settings) on 16 vCPUs (AMD EPYC), summing to 4.6 min.", "Our DFT code, r²SCAN relaxation, 5 runs: from 9 s (6 atoms, 384 k-points, 6 steps) to 39 s (12 atoms, 486 k-points, spin-polarised, 5 steps) on 16 vCPUs (AMD EPYC), summing to 97 s.", "Our DFT code, r²SCAN single point with band energies (12 atoms, 486 k-points, bands at 320 k-points, spin-polarised): 55 s on 16 vCPUs (AMD EPYC).", "Our DFT code, r²SCAN single point with density of states (12 atoms, 126 k-points, 1,008-point k-mesh for the density of states, spin-polarised): 21 s on 16 vCPUs (AMD EPYC).", "Our DFT code, r²SCAN+SOC single point with density of states (12 atoms, 126 k-points, 1,008-point k-mesh for the density of states): 1.8 min on 16 vCPUs (AMD EPYC).", "Together these used 2.7 vCPU-hours."]}}